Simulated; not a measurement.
{"formula": "Ru2NbSn", "space_group": "I4/mmm", "property": "magnetic ground state among collinear orders", "method": {"name": "r²SCAN", "program": "dft", "known_error": "On metals with no moment on V to Ni or in an f shell in our tests, it told rightly whether a magnet has a net moment or is an antiferromagnet in 4 of 7, gave moments to 7 of 18 that have no magnetic order, and made weak magnets' moments several times too large. Its competing phases and elements may have used any of our builds. Put on one zero, their energies agreed within 0.13 meV per atom in nine of ten, but about one magnetic run in fifty ended in another state."}, "notes": ["The moments are spins alone, and a site's is that within a sphere whose radius is about 0.4 of its atom's shortest bond.", "The values with spin–orbit coupling rest on a further run, with no atom moved and the spins started along c. All the others leave it out.", "The magnetic orders were compared without spin–orbit coupling, which is strong on Ru, and can change which is lowest.", "r²SCAN can give a metal moments that are too large, or that the real one lacks, and can choose the wrong order."], "caution": "Some of these results are doubtful; see the notes after them.", "values": {"magnetic_order": "antiferromagnetic", "kind_of_order_is_decided_in_this_method": true, "net_moment_μB_per_formula_unit": 0.0, "site_moments_μB": {"Ru": [0.55, -0.55]}, "with_spin_orbit": {"sizes_of_spin_moments_μB": {"Ru": 0.55}}, "without_it_on_the_same_k_points": {"sizes_of_spin_moments_μB": {"Ru": 0.55}}, "list_of_orders": [{"order": "parallel spins (0.4 μB on Ru)", "energy_meV_per_magnetic_atom": 0}, {"order": "the ground state's order (spins opposed in 1/3 of the Ru–Ru pairs at 3.18 Å)", "energy_meV_per_magnetic_atom": 6.8}, {"order": "spins opposed in 1/6 of the Ru–Ru pairs at 3.18 Å", "energy_meV_per_magnetic_atom": 9.5}, {"order": "spins opposed in 2/3 of the Ru–Ru pairs at 3.18 Å (0.3 μB on Ru)", "energy_meV_per_magnetic_atom": 21}]}, "structure": {"cell": {"a": 4.57, "c": 6.172}, "sites": [["Ru", "4d", 0, 0.5, 0.25], ["Nb", "2a", 0, 0, 0], ["Sn", "2b", 0, 0, 0.5]], "relaxed_in": "r²SCAN", "starting_structure": "a calculated one from the Open Quantum Materials Database"}, "ground_state": {"method": "r²SCAN", "program": "dft", "energy_above_hull_meV_per_atom": 44}, "notes_on_the_results": {"notes": ["By their coarse meshes of k-points, the list's energies can be several meV off.", "The crystal's relaxation began in space group Fm-3m with 4 atoms in the primitive cell, and didn't keep that symmetry.", "Another structure of this formula, one from OQMD in space group I4/mmm too, with much the same sites, lies 23 meV per atom below the crystal.", "Spins are opposed in all of the Ru–Ru pairs at 3.09 Å and in none at 3.23 Å. The spins form alternating (001) layers, 3.1 Å apart. In the usual cubic axes of the undistorted crystal, they are (100) layers.", "This is the lowest state found from eight collinear starts. The list's distances and energies, per Ru, are from rougher runs with fewer k-points, on the structure to which parallel spins first relaxed. With the two compared states relaxed and with the full k-points, this state lies 4.2 meV per Ru below parallel spins. The list leaves out the state without moments, which lies at +35.", "This order ends lower than in the list, after a relaxation that strains the crystal by up to 3.0%.", "Parallel spins gain 10.7 meV per Ru by a distortion that changes the crystal's symmetry, to which an opposed order led, and the comparison allows for that."]}}